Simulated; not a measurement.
{"formula": "K3Ce3InSe8", "space_group": "R-3m", "property": "Bader charges", "method": {"name": "r²SCAN+rVV10, with Bader's analysis of the density", "program": "our DFT code", "known_error": "In our tests on over 100 crystals, our DFT code's and VASP's mean charges of an element differed by 0.01 e in the median, and by about 0.3 e at most, in perchlorates, where our DFT code's match a calculation with all the electrons."}, "notes": ["Sites are numbered by element in the order of the structure's list, and are given only where an element's atoms differ by 0.05 e or more.", "A Bader charge is not an oxidation state: in a salt it's usually smaller, and in an alloy it also counts how the atoms share the space.", "Our own script averages the atoms' charges, and gives any maximum of the density on a bond between two like atoms of a non-metal or metalloid to those atoms.", "Electrons between the atoms, as in an electride, count as an atom's unless the density has a maximum there.", "The remaining notes are on the crystal's structure and ground state.", "r²SCAN leaves the 4f electron of trivalent Ce at the Fermi level, which can make an insulator a metal. A partly filled 4f shell has several states in r²SCAN, and a calculation can end in one that is up to 0.1 eV per atom above the lowest.", "r²SCAN+rVV10 can give a metal moments that are too large, or that the real one lacks, and can choose the wrong order."], "caution": "The crystal's structure or ground state is in some doubt; see the notes after the results.", "structure": {"cell": {"a": 8.449, "c": 22.993}, "sites": [["K", "9d", 0.5, 0, 0.5], ["Ce", "9e", 0.5, 0, 0], ["In", "3a", 0, 0, 0], ["Se", "6c", 0, 0, 0.2626], ["Se", "18h", 0.161, 0.839, 0.068]], "relaxed_in": "r²SCAN+rVV10", "starting_structure": "a calculated one from the Alexandria database"}, "values": {"mean_charges_e": {"K": 0.81, "Ce": 1.86, "In": 1.26, "Se": -1.16}, "charges_of_unlike_sites_e": {"Se1": -1.24, "Se2": -1.13}, "mean_basin_volumes_Å3": {"K": 22.1, "Ce": 20.6, "In": 17.6, "Se": 39.6}}, "ground_state": {"method": "r²SCAN+rVV10", "program": "our DFT code", "energy_above_hull_meV_per_atom": 60, "magnetic_order": "ferromagnetic", "kind_of_order_is_decided_in_this_method": false}, "notes_on_the_results": {"notes": ["The basins leave out 2% of the cell, where the density is under 0.001 electrons per bohr³.", "The remaining notes are on the crystal's structure and ground state.", "The magnetic order is undecided, since the lowest states are too close to rank with confidence.", "The magnetic order is in doubt, since the runs that ranked the orders may have filled the orbitals differently.", "The ground state's Fermi level lies less than 0.1 eV above a gap of about 0.8 eV, with 2 electrons between them for every 15 atoms, and less than 0.1 eV below a gap of about 0.5 eV, with 1 hole between them for every 15 atoms."]}, "run_times": {"this_property": ["Our DFT code, r²SCAN+rVV10 single point with Bader charges (15 atoms, 6×6×6 k-mesh, spin-polarised): 7.0 min on 16 vCPUs (Intel Xeon)."]}}